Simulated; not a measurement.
{"formula": "Pd3Cd2In", "space_group": "Cmmm", "property": "electric field gradients and quadrupole couplings", "method": {"name": "r²SCAN", "program": "our DFT code", "known_error": "In our tests on 74 crystals, 83 quadrupole couplings of various elements lay typically 10% from the measured ones, and within 25% four times in five, though small ones can be far off."}, "notes": ["The gradients are for atoms at rest. Vzz is the tensor's principal value of largest size. A coupling is the size of eQVzz/h, for the isotope's tabulated quadrupole moment Q (Stone, IAEA, INDC(NDS)-0833, 2021). A site's number counts its element's sites in the structure's order.", "Spin–orbit coupling is left out, which can move the gradients at and beside In. In our tests it moved some heavy elements' by next to nothing, and Bi's in Bi₂Se₃ by over half."], "caution": "Some of these results are doubtful; see the notes after them.", "structure": {"cell": {"a": 4.58, "b": 13.74, "c": 3.263}, "sites": [["Pd", "2a", 0, 0, 0], ["Pd", "4i", 0, 0.3382, 0], ["Cd", "4j", 0, 0.1703, 0.5], ["In", "2c", 0.5, 0, 0.5]], "relaxed_in": "r²SCAN", "starting_structure": "a calculated one from the Alexandria database"}, "values": {"sites": {"Pd1": {"Vzz_1e21_V_per_m2": -1.43, "asymmetry": 0.41, "isotope": "105Pd", "quadrupole_coupling_size_MHz": 22.8, "highest_NQR_line_MHz": 6.64}, "Pd2": {"Vzz_1e21_V_per_m2": 0.66, "asymmetry": 0.9, "isotope": "105Pd", "quadrupole_coupling_size_MHz": 10.6, "highest_NQR_line_MHz": 2.85}, "Cd": {"Vzz_1e21_V_per_m2": -0.61, "asymmetry": 0.82}, "In": {"Vzz_1e21_V_per_m2": -1.98, "asymmetry": 0.2, "Vzz_axis": "along b", "isotope": "115In", "quadrupole_coupling_size_MHz": 36.9, "highest_NQR_line_MHz": 6.13}}}, "ground_state": {"method": "r²SCAN", "program": "our DFT code", "energy_above_hull_meV_per_atom": 2, "magnetic_order": "none"}, "notes_on_the_results": {"notes": ["At In, a coarser mesh of k-points changes the gradient by 5%.", "By Löwdin's projections, In's p orbital along the axis of Vzz holds 0.90 electrons, and the two across it 0.80 each on average. These counts move charge from anions to cations, so they compare only between sites with like neighbours, and to about 0.03 electron. In our tests an imbalance of under 0.2 electron followed the gradient poorly.", "The gradient at Pd1 and Pd2 is what is left of large parts that cancel. In our repeats of gradients over 0.3 × 10²¹ V/m² that passed our other checks, our DFT code's and VASP's sizes differed by over a quarter at 3 of 36 sites of Pd and 12 of 55 of Pt.", "At Pd1, Pd2 and Cd, a coarser mesh of k-points may change the gradient by up to a quarter, or by 0.04 × 10²¹ V/m² where it is small.", "Where the asymmetry is near 1, Vzz's sign and axis say little."]}, "run_times": {"this_property": ["Our DFT code, r²SCAN single point with electric field gradients (6 atoms, 3,900 k-points): 39 s on 16 vCPUs (Intel Xeon).", "Our DFT code, r²SCAN single point with electric field gradients (6 atoms, 1,800 k-points): 34 s on 4 vCPUs (Intel Xeon).", "Our DFT code, r²SCAN single point (6 atoms, 864 k-points): 34 s on 4 vCPUs (Intel Xeon).", "Together these used 15 vCPU-minutes."]}}